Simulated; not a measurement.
{"formula": "Nb6Ru2Al", "space_group": "C2/m", "property": "relaxed structure and formation energy", "method": {"name": "r²SCAN", "program": "dft", "known_error": "On alloys and other crystals with few anions or none in our tests, it missed measured formation enthalpies by 0.05 eV per atom and volumes by 1.5% on average. Its competing phases and elements may have used any of our builds. Put on one zero, their energies agreed within 0.13 meV per atom in nine of ten, but about one magnetic run in fifty ended in another state."}, "notes": ["A learned potential took the relaxation's first steps, and DFT finished it. No distortion of lower symmetry was looked for, except any that an order of spins or orbitals brings, so the crystal may be unstable against one.", "The hull is built from a list of measured and predicted phases of these elements, in the same method. Most of those were relaxed by a learned potential and then loosely by DFT, which in a few left the potential's cell as it was.", "In our tests the cohesive energies of 22 transition metals missed by 0.4 eV per atom on average, and a compound carries its elements' errors in proportion.", "The states at the Fermi level are averaged over about 0.1 eV.", "A label such as Nb1 counts that element's sites, in the structure's order.", "The formation energy is relative to bcc Nb, hcp Ru and fcc Al.", "Our list of phases has no other structure of this formula, so none was compared."], "values": {"formation_energy_eV_per_atom": -0.305, "energy_above_hull_meV_per_atom": 42, "cohesive_energy_eV_per_atom": 6.39, "band_gap_eV": 0.0, "states_at_fermi_level_per_eV_per_atom": 0.55, "unenhanced_sommerfeld_coefficient_mJ_per_K2_per_mol_of_atoms": 1.31, "density_g_per_cm3": 8.79, "volume_Å3_per_atom": 16.5, "magnetic_order": "none", "dimensions_of_bonding": 3, "is_polar": false, "nearest_neighbours_Å": {"Nb–Nb": 2.68, "Nb–Ru": 2.72, "Ru–Al": 2.75}, "neighbours": {"Nb1": "3 Ru (2 at 2.72 and 1 at 3.23 Å), 10 Nb at 2.75 to 3.38 Å and 1 Al at 3.13 Å", "Nb2": "7 Nb (4 at 2.68 to 2.75 and 3 at 3.17 to 3.21 Å), 4 Ru (2 at 2.76 and 2 at 3.25 Å) and 3 Al (2 at 2.86 and 1 at 3.10 Å)", "Nb3": "3 Ru (2 at 2.75 and 1 at 3.22 Å) and 11 Nb at 2.78 to 3.26 Å", "Ru": "10 Nb (6 at 2.72 to 2.76 and 4 at 3.22 to 3.25 Å), 2 Al at 2.75 Å and 2 Ru at 3.21 Å", "Al": "4 Ru at 2.75 Å, 8 Nb (4 at 2.86, 2 at 3.10 and 2 at 3.13 Å) and 2 Al at 3.21 Å"}, "lowest_mixture_of_other_formulas": [{"formula": "Nb8Ru", "space_group": "I4/mmm", "share_of_atoms": 0.385, "formation_energy_eV_per_atom": -0.13, "structure_is_from": "OQMD"}, {"formula": "Nb6RuAl", "space_group": "Pm-3", "share_of_atoms": 0.342, "formation_energy_eV_per_atom": -0.269, "structure_is_from": "Alexandria"}, {"formula": "Ru2NbAl", "space_group": "Fm-3m", "share_of_atoms": 0.274, "formation_energy_eV_per_atom": -0.749, "structure_is_from": "the Materials Project"}], "energy_above_that_mixture_meV_per_atom": 42}, "structure": {"cell": {"a": 10.153, "b": 3.214, "c": 9.633, "beta": 109.08}, "sites": [["Nb", "4i", 0.0024, 0, 0.6763], ["Nb", "4i", 0.323, 0, 0.1097], ["Nb", "4i", 0.3301, 0, 0.4408], ["Ru", "4i", 0.3383, 0, 0.7775], ["Al", "2a", 0, 0, 0]], "relaxed_in": "r²SCAN", "before_relaxation": {"source": "a calculated one from the Alexandria database", "space_group": "C2/m", "cell": {"a": 10.197, "b": 3.237, "c": 9.675, "beta": 109.05}, "sites": [["Nb", "4i", 0.0027, 0, 0.6756], ["Nb", "4i", 0.3243, 0, 0.1093], ["Nb", "4i", 0.3304, 0, 0.4411], ["Ru", "4i", 0.338, 0, 0.7779], ["Al", "2a", 0, 0, 0]]}}, "notes_on_the_results": {"notes": ["No lower state came from starting with parallel spins."]}, "run_times": {"relaxation_and_ground_state": ["The learned potential PET-MAD, first guess at the structure, which DFT may not use (9 atoms): 11 s on 4 vCPUs (AMD EPYC).", "r²SCAN single point, 2 runs (9 atoms): 10 s (225 k-points, light settings) and 13 s (80 k-points, spin-polarised) on 4 vCPUs (AMD EPYC).", "r²SCAN single point, 3 runs (9 atoms): from 7 s (225 k-points, spin-polarised, light settings) to 11 s (675 k-points) on 16 vCPUs (AMD EPYC), summing to 26 s.", "r²SCAN relaxation, 2 runs (9 atoms): 13 s (288 k-points, 7 steps) and 16 s (675 k-points, 5 steps) on 16 vCPUs (AMD EPYC).", "r²SCAN single point with band energies (9 atoms, 288 k-points, bands at 390 k-points): 13 s on 16 vCPUs (AMD EPYC).", "Together these used 20 vCPU-minutes."]}}